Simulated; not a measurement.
{"formula": "Ba2Pd4InSn", "space_group": "P-3m1", "property": "optical response and colour of a metal", "method": {"name": "r²SCAN", "program": "dft", "known_error": "In our tests on 21 metals, its reflectance near 633 nm missed the measured one by 4 percentage points in the median, but by 19 to 28 in copper, TiN and AuAl₂, and in an earlier test by 38 in VN."}, "notes": ["The spectrum is that of independent particles, without local fields or spin–orbit coupling. The free electrons' damping isn't calculated, but taken as 0.1 eV. The transitions between bands are smeared by 0.1 eV, and their lifetimes, which would smooth peaks and dips, are left out.", "A reflectance is a flat surface's at normal incidence, and the colour is that of its mirror reflection in daylight. They and ε are means over polarisations. The film is free-standing and has that mean ε, and the sunlight is AM1.5G. The sphere is far smaller than the wavelength, and a value for a range is a mean over photon energy.", "The lowest plasmon is taken as the first energy at which ε₁ rises through zero with an ε₂ under 2, or under 5 if that zero is sharp. The strongest peak of energy loss can lie far higher. Over 8 eV ε₁ often grazes zero, so the plasmon can be many eV wide, and another zero could have counted. Its energy hasn't been tested against measurement."], "structure": {"cell": {"a": 4.655, "c": 11.088}, "sites": [["Ba", "2d", "1/3", "2/3", 0.2533], ["Pd", "2d", "1/3", "2/3", 0.5432], ["Pd", "2d", "1/3", "2/3", 0.9609], ["In", "1a", 0, 0, 0], ["Sn", "1b", 0, 0, 0.5]], "relaxed_in": "r²SCAN", "starting_structure": "a calculated one from the Open Quantum Materials Database"}, "values": {"unscreened_plasma_energy_of_free_electrons_eV": 4.76, "least_unscreened_plasma_energy_over_polarisations_eV": 1.05, "polarisation_of_plasmon_and_onset": "across c", "lowest_plasmon_eV": 9.16, "interband_onset_eV": null, "reflectance_percent": {"450 nm": 43, "550 nm": 44, "633 nm": 48, "650 nm": 50}, "permittivity_at_633_nm": {"ε1": -1.7, "ε2": 6.8}, "interband_ε2": {"0.5 eV": 30, "0.75 eV": 17, "1 eV": 13, "1.25 eV": 8.7, "1.5 eV": 6.8, "2 eV": 6.7, "3 eV": 5.9, "5 eV": 4.4}, "plasmonic_quality_−ε1/ε2_at_633_nm": 0.25, "colour_CIELAB": {"L*": 73, "a*": 1, "b*": 2, "C*": 2}, "sunlight_absorbed_by_an_opaque_piece_percent": 41, "daylight_through_a_10_nm_film_percent": 47, "width_of_hyperbolic_range_eV": 0.0, "absorption_of_a_small_sphere_in_water_um2_per_um3": {"400 to 700 nm": 31, "700 to 1350 nm": 6.9}, "mean_interband_ε2_from_800_to_2500_nm": 13}, "ground_state": {"method": "r²SCAN", "program": "dft", "energy_above_hull_meV_per_atom": 20, "magnetic_order": "none"}, "notes_on_the_results": {"notes": ["The free electrons' plasma energy is 4.76 eV (5.8 across c and 1.0 along c). The plasmon is given for light polarised across c, where the crystal conducts best. That polarisation's ε₁ first rises through zero at 3.93 eV, but with an ε₂ of 3.7 that is too damped to count as a plasmon. With such a loss a zero counts only if its width is under a fifth of its energy, and this one's width is 1.40 eV. The lowest zero that is sharp, or has little loss, is the plasmon at 9.16 eV.", "Up to 8 eV, the mean ε₂ of the transitions between bands has local peaks of 8.0 at 2.3 eV, 6.8 at 4.6 eV and 3.6 at 7.1 eV. For light polarised across c, the ε₂ of the transitions between bands is already over 1 at 0.3 eV, the lowest energy that is looked at, so no onset is given. A clear window, in which it stays under 1 just above the plasmon, is looked for only where the plasmon lies under 5 eV.", "At 633 nm, by axis, ε is −5.0 + 6.6i across c and 4.9 + 7.2i along c. Depending on the polarisation, it reflects 57% across c and 30% along c, a contrast of 26 points by the unrounded values.", "The absorption of a small sphere of it in water has no strong, clear peak between 0.5 and 5 eV, but rises to 91 μm² per μm³ by 5 eV. The sphere's plasmon needs ε₁ near −3.5 and a small ε₂.", "From 1.32 eV to 3.93 eV, ε₁ is negative for one polarisation and positive for another, and that is the widest of several such stretches. But to count as hyperbolic it has to be larger in size than ε₂ in both, and no such range is 0.05 eV wide. Within that stretch it comes nearest at 1.98 eV, where ε is −4.7 + 6.7i across c and 5.0 + 7.3i along c."]}, "run_times": {"this_property": ["r²SCAN single point with independent-particle optics (8 atoms, 400 k-points, 149 bands, k·p interpolation between the k-points): 97 s on 4 vCPUs (AMD EPYC)."]}}